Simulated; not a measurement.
{"subject": "A step of wet etching: the Si–O bond of Si(OH)₃–OSi(OH)₃, attacked in water by HF, with 3 further water molecules", "context": "The cluster is a free molecule that stands for one site of SiO₂, with no lattice to hold it. The etchant is met in dilute HF. Clusters and etchants are crossed systematically, so this needn't be a workable etch, and one step's rate isn't a film's etch rate.", "cluster_smiles": "O[Si](O)(O)[O:2][Si:1](O)(O)O", "etchant_smiles": "[FH:3]", "numbered_atoms": "1 is the centre, 2 leaves it, and 3 or an atom like it attacks. Protons on N, O, S and halogens are free to move, so the names are of the starting forms.", "total_charge": 0, "method": {"search": "A learned potential (OrbMol-v2), with a correction for the solvent that we fitted to DFT, searched at random for the complexes, intermediates and saddles, with protons passing directly or by way of the other molecules. It kept only paths on which the named etchant breaks the named bond, though a water may bind the centre too, and which leave the cluster's other bonds whole. So an attack by another of the molecules, on another bond or on a capping group may be faster. Most of that search ran on a quicker network that we taught to copy the potential, which then refined the lowest. All structures are closed shells, so no path by way of radicals, or of the solid's own electrons and holes, was searched.", "structures_and_vibrations": "B3LYP-D4 in PySCF, in a C-PCM continuum of water with SMD's radii (but at least 2 Å for metals), then converged the lowest candidates, followed each saddle downhill to both its ends by relaxations in short steps, and gave the vibrations, by differences of its forces. Its basis is def2-SVP on H to F, and def2-TZVP on heavier atoms without the main groups' f functions, with diffuse functions on N, chalcogens and halogens. Every structure, vibration and energy here is from DFT or beyond. ", "energies": "Final energies are single points by PySCF, in the def2-TZVPD basis with density fitting, in SMD's continuum of water at 25 °C, with SMD18's radii for Br and I and at least 2 Å for each metal. Elements past Kr have def2's scalar-relativistic core potentials, and there is no other relativity, no spin–orbit coupling and no counterpoise correction. The second continuum is C-PCM, with 1.2 times the van der Waals radii (1.32 Å for H, and at least 2.4 Å for metals) and no surface tensions. The values in a vacuum are on the same structures. There most ions with two or more negative charges don't bind their last electrons, which only the basis holds in. CCSD(T) is a composite estimate of its basis limit in a vacuum, with ωB97M-V's solvation energy added: Hartree–Fock in quadruple zeta, MP2's correlation extrapolated from triple and quadruple zeta (both by PySCF), and Psi4's DLPNO-CCSD(T) less its local MP2 in triple zeta, with its normal cut-offs, but for a tight one on pairs and looser ones on triples. The bases are jun-cc-pV(n+d)Z for H, B to F and Al to Cl, cc-pwCVnZ for the d block, and aug-cc-pwCVnZ less its highest diffuse shell for the heavier p block, with core potentials from Cu on. The d block's outer cores and the heavier p block's d shells are correlated, and other cores are frozen. On 14 small reactions of ours, the local approximation was 0.014 eV (0.6% of their mean size) from canonical CCSD(T) on average, and at most 0.04 eV (3%), and bound every complex a little too weakly.", "charges_and_bond_orders": "Charges, Wiberg's bond orders (both in intrinsic atomic orbitals) and frontier levels are ωB97M-V's in SMD. Atoms are numbered by their lines in that point's own structure, and angles are in degrees.", "free_energies": "A free energy adds to each method's energy the zero-point and thermal terms of a rigid rotor and harmonic oscillator, with Grimme's free-rotor entropy for soft modes, at 1 mol/L. Each state is the lowest arrangement that was found for it, with no symmetry number or entropy of conformers, so values are for one bond. Changes of conformer and of hydrogen bonds, the moves of protons away from an intermediate's centre or within the reactants' and products' complexes, and a metal's uptake of water are all taken to be fast.", "barriers_and_rates": "The barrier is the largest rise in free energy along the path, from the separate reactants, their complex, or any intermediate that is reached before that rise's top. B3LYP-D4, with estimated thermal terms, judges which minima off the path are so reached. But where such a minimum seemed deep enough to raise the barrier, and its way in lay within about 30 kJ/mol of that top, ωB97M-V at 25 °C settles it for all methods. Every method's barrier is along the path that is lowest by ωB97M-V, which needn't be its own lowest. Rates are Eyring's, with no tunnelling or recrossing. The continuum is that of pure water at 25 °C at every temperature, which is a rough stand-in for a hot or concentrated bath, and its own entropy is counted in the energy. Bringing molecules together costs a gas's entropy here, so a barrier from the separate reactants probably grows too fast with temperature, by roughly 15 kJ/mol in 100 K, and these rates give no reliable activation energy."}, "known_errors": "These calculations missed their check against measurements, in every method. On 31 measured rates of molecules in water, ωB97M-V's barriers are 13 kJ/mol (17%) off on average, which is over a hundredfold in rate. It orders 49 of 53 clearly different pairs of molecules' rates rightly, but its differences are about as far off as the measured ones are large. Against 19 etch rates of Si, Ge and their compounds, each taken as one site's barrier, it's 27 kJ/mol (30%) off, and orders only 16 of 21 clear pairs rightly, so it doesn't predict selectivities. Its 22 activation energies are 30 kJ/mol (51%) too low on average. No molecule tested an oxidation, fluoride's attack on Si, or any bond of Si or Ge but Si–O, and nothing tested HfO₂, ZrO₂, a low-k film or any III–V compound but AlN. For Si–O bonds, ωB97M-V's barriers are 13 kJ/mol (19%) too high on average for four methylsiloxanes with H₃O⁺ and OH⁻, but 30 (30%) too low against six etch rates of silica. In our own tests, three new searches in place of the one, with an earlier and less thorough way of following them up, moved 102 barriers by 4 kJ/mol (6%) on average, 13 of them by over 10, and by at most 26. Converging and vibrating the structures again in a triple-zeta basis on every atom moved 21 smaller cases' barriers by 1.2 kJ/mol (1.4%) on average, and by at most 4. The forces leave out the grid's response. Adding it, on a finer grid, moved 34 structures' free energies by 0.3 kJ/mol on average (0.4% of a typical barrier), and by at most 3.", "separate_reactants": {"about": "The zero of every level is the cluster alone at 1 mol/L, and the etchant together with its waters at 1 mol/L, each in the continuum.", "cluster": {"centre": "Si6", "centre's_charge": 1.98, "centre's_neighbours": [{"atoms": "Si6–O5", "group": "O(Si), which leaves", "length_ang": 1.624, "bond_order": 0.7, "charge": -1.03, "hydrogen_bonds_accepted": 0}, {"atoms": "Si6–O7", "group": "OH", "length_ang": 1.631, "bond_order": 0.75, "charge": -0.92, "hydrogen_bonds_accepted": 0, "angle_from_the_leaving_atom": 113}, {"atoms": "Si6–O8", "group": "OH", "length_ang": 1.633, "bond_order": 0.75, "charge": -0.92, "hydrogen_bonds_accepted": 0, "angle_from_the_leaving_atom": 106}, {"atoms": "Si6–O9", "group": "OH", "length_ang": 1.634, "bond_order": 0.76, "charge": -0.92, "hydrogen_bonds_accepted": 0, "angle_from_the_leaving_atom": 110}], "highest_filled_eV": -11.518, "lowest_empty_eV": 0.468}, "etchant_with_its_waters": {"molecules": "HF + 3 H₂O", "highest_filled_eV": -11.694}}, "mechanism": "associative: the centre takes a new group, and the bond breaks afterwards", "lowest_path_found": [{"point": "the reactants' complex", "molecules": "Si₂H₆O₇ + HF + 3 H₂O", "free_energy_at_25_C_kJ_per_mol": {"ωB97M-V": 11.0, "PBE0-D3(BJ)": 4.1, "r²SCAN-D4": 1.7, "LC-ωPBE-D3(BJ)": 12.5, "CCSD(T)": 16.2, "ωB97M-V in C-PCM": 9.3}, "energy_without_thermal_terms_by_ωB97M-V_kJ_per_mol": -57.2, "centre": "Si6", "centre's_charge": 1.96, "centre's_neighbours": [{"atoms": "Si6–O5", "group": "O(Si), which leaves", "length_ang": 1.621, "bond_order": 0.72, "charge": -1.02, "hydrogen_bonds_accepted": 0}, {"atoms": "Si6–O7", "group": "OH", "length_ang": 1.646, "bond_order": 0.72, "charge": -0.89, "hydrogen_bonds_accepted": 1, "angle_from_the_leaving_atom": 105}, {"atoms": "Si6–O8", "group": "OH", "length_ang": 1.629, "bond_order": 0.77, "charge": -0.91, "hydrogen_bonds_accepted": 0, "angle_from_the_leaving_atom": 110}, {"atoms": "Si6–O9", "group": "OH", "length_ang": 1.63, "bond_order": 0.76, "charge": -0.91, "hydrogen_bonds_accepted": 1, "angle_from_the_leaving_atom": 113}]}, {"point": "saddle 1", "what": "Between the two ends of its descents, Si6–F10 forms.", "unstable_mode_per_cm": "195i", "that_mode_mostly_changes": ["Si6–F10"], "free_energy_at_25_C_kJ_per_mol": {"ωB97M-V": 58.3, "PBE0-D3(BJ)": 54.5, "r²SCAN-D4": 47.8, "LC-ωPBE-D3(BJ)": 59.5, "CCSD(T)": 71.1, "ωB97M-V in C-PCM": 62.7}, "energy_without_thermal_terms_by_ωB97M-V_kJ_per_mol": -16.6, "centre": "Si6", "centre's_charge": 1.93, "centre's_neighbours": [{"atoms": "Si6–O5", "group": "O(Si), which leaves", "length_ang": 1.638, "bond_order": 0.69, "charge": -1.02, "hydrogen_bonds_accepted": 0}, {"atoms": "Si6–O7", "group": "OH", "length_ang": 1.646, "bond_order": 0.75, "charge": -0.91, "hydrogen_bonds_accepted": 0, "angle_from_the_leaving_atom": 118}, {"atoms": "Si6–O8", "group": "OH", "length_ang": 1.68, "bond_order": 0.65, "charge": -0.89, "hydrogen_bonds_accepted": 1, "angle_from_the_leaving_atom": 97}, {"atoms": "Si6–O9", "group": "OH", "length_ang": 1.661, "bond_order": 0.7, "charge": -0.88, "hydrogen_bonds_accepted": 1, "angle_from_the_leaving_atom": 116}, {"atoms": "Si6–F10", "group": "F", "length_ang": 2.225, "bond_order": 0.21, "charge": -0.7, "hydrogen_bonds_accepted": 1, "angle_from_the_leaving_atom": 86}]}, {"point": "intermediate 1", "what": "an adduct", "molecules": "Si₂H₆O₇F⁻ + H₃O⁺ + 2 H₂O", "free_energy_at_25_C_kJ_per_mol": {"ωB97M-V": 32.8, "PBE0-D3(BJ)": 32.5, "r²SCAN-D4": 24.4, "LC-ωPBE-D3(BJ)": 35.5, "CCSD(T)": 39.6, "ωB97M-V in C-PCM": 32.9}, "energy_without_thermal_terms_by_ωB97M-V_kJ_per_mol": -46.9, "centre": "Si6", "centre's_charge": 1.92, "centre's_neighbours": [{"atoms": "Si6–O5", "group": "O(Si), which leaves", "length_ang": 1.724, "bond_order": 0.55, "charge": -1.05, "hydrogen_bonds_accepted": 0}, {"atoms": "Si6–O7", "group": "OH", "length_ang": 1.691, "bond_order": 0.66, "charge": -0.89, "hydrogen_bonds_accepted": 1, "angle_from_the_leaving_atom": 90}, {"atoms": "Si6–O8", "group": "OH", "length_ang": 1.702, "bond_order": 0.63, "charge": -0.86, "hydrogen_bonds_accepted": 1, "angle_from_the_leaving_atom": 89}, {"atoms": "Si6–O9", "group": "OH", "length_ang": 1.685, "bond_order": 0.69, "charge": -0.89, "hydrogen_bonds_accepted": 1, "angle_from_the_leaving_atom": 91}, {"atoms": "Si6–F10", "group": "F", "length_ang": 1.74, "bond_order": 0.48, "charge": -0.66, "hydrogen_bonds_accepted": 0, "angle_from_the_leaving_atom": 178}]}, {"point": "saddle 2", "what": "Between the two ends of its descents, H22 moves from O11 to O5.", "unstable_mode_per_cm": "541i", "that_mode_mostly_changes": ["O11–H22", "O5–H22"], "free_energy_at_25_C_kJ_per_mol": {"ωB97M-V": 34.4, "PBE0-D3(BJ)": 33.4, "r²SCAN-D4": 24.5, "LC-ωPBE-D3(BJ)": 36.2, "CCSD(T)": 42.5, "ωB97M-V in C-PCM": 34.2}, "energy_without_thermal_terms_by_ωB97M-V_kJ_per_mol": -35.1, "centre": "Si6", "centre's_charge": 1.92, "centre's_neighbours": [{"atoms": "Si6–O5", "group": "OH(Si), which leaves", "length_ang": 1.844, "bond_order": 0.42, "charge": -0.92, "hydrogen_bonds_accepted": 0}, {"atoms": "Si6–O7", "group": "OH", "length_ang": 1.666, "bond_order": 0.72, "charge": -0.92, "hydrogen_bonds_accepted": 0, "angle_from_the_leaving_atom": 87}, {"atoms": "Si6–O8", "group": "OH", "length_ang": 1.68, "bond_order": 0.67, "charge": -0.88, "hydrogen_bonds_accepted": 1, "angle_from_the_leaving_atom": 88}, {"atoms": "Si6–O9", "group": "OH", "length_ang": 1.671, "bond_order": 0.69, "charge": -0.9, "hydrogen_bonds_accepted": 1, "angle_from_the_leaving_atom": 88}, {"atoms": "Si6–F10", "group": "F", "length_ang": 1.715, "bond_order": 0.51, "charge": -0.65, "hydrogen_bonds_accepted": 0, "angle_from_the_leaving_atom": 180}], "other_changing_bonds": [{"atoms": "O5–H22", "length_ang": 1.191, "bond_order": 0.42}, {"atoms": "O11–H22", "length_ang": 1.227, "bond_order": 0.4}]}, {"point": "intermediate 2", "what": "an adduct", "molecules": "Si₂H₇O₇F + 3 H₂O", "free_energy_at_25_C_kJ_per_mol": {"ωB97M-V": 30.8, "PBE0-D3(BJ)": 33.1, "r²SCAN-D4": 25.8, "LC-ωPBE-D3(BJ)": 34.9, "CCSD(T)": 36.9, "ωB97M-V in C-PCM": 27.9}, "energy_without_thermal_terms_by_ωB97M-V_kJ_per_mol": -39.8, "centre": "Si6", "centre's_charge": 1.93, "centre's_neighbours": [{"atoms": "Si6–O5", "group": "OH(Si), which leaves", "length_ang": 1.897, "bond_order": 0.37, "charge": -0.87, "hydrogen_bonds_accepted": 0}, {"atoms": "Si6–O7", "group": "OH", "length_ang": 1.66, "bond_order": 0.72, "charge": -0.92, "hydrogen_bonds_accepted": 0, "angle_from_the_leaving_atom": 86}, {"atoms": "Si6–O8", "group": "OH", "length_ang": 1.674, "bond_order": 0.68, "charge": -0.88, "hydrogen_bonds_accepted": 1, "angle_from_the_leaving_atom": 87}, {"atoms": "Si6–O9", "group": "OH", "length_ang": 1.664, "bond_order": 0.7, "charge": -0.9, "hydrogen_bonds_accepted": 0, "angle_from_the_leaving_atom": 86}, {"atoms": "Si6–F10", "group": "F", "length_ang": 1.698, "bond_order": 0.52, "charge": -0.64, "hydrogen_bonds_accepted": 0, "angle_from_the_leaving_atom": 180}]}, {"point": "saddle 3", "what": "Between the two ends of its descents, Si6–O5 breaks.", "unstable_mode_per_cm": "137i", "that_mode_mostly_changes": ["O5–Si6"], "free_energy_at_25_C_kJ_per_mol": {"ωB97M-V": 36.3, "PBE0-D3(BJ)": 40.3, "r²SCAN-D4": 34.6, "LC-ωPBE-D3(BJ)": 44.0, "CCSD(T)": 41.2, "ωB97M-V in C-PCM": 33.6}, "energy_without_thermal_terms_by_ωB97M-V_kJ_per_mol": -35.1, "centre": "Si6", "centre's_charge": 1.97, "centre's_neighbours": [{"atoms": "Si6–O5", "group": "OH(Si), which leaves", "length_ang": 2.244, "bond_order": 0.21, "charge": -0.89, "hydrogen_bonds_accepted": 0}, {"atoms": "Si6–O7", "group": "OH", "length_ang": 1.647, "bond_order": 0.72, "charge": -0.89, "hydrogen_bonds_accepted": 1, "angle_from_the_leaving_atom": 81}, {"atoms": "Si6–O8", "group": "OH", "length_ang": 1.637, "bond_order": 0.76, "charge": -0.91, "hydrogen_bonds_accepted": 0, "angle_from_the_leaving_atom": 83}, {"atoms": "Si6–O9", "group": "OH", "length_ang": 1.654, "bond_order": 0.71, "charge": -0.88, "hydrogen_bonds_accepted": 1, "angle_from_the_leaving_atom": 81}, {"atoms": "Si6–F10", "group": "F", "length_ang": 1.646, "bond_order": 0.57, "charge": -0.62, "hydrogen_bonds_accepted": 0, "angle_from_the_leaving_atom": 179}]}, {"point": "the products' complex", "molecules": "SiH₄O₄ + SiH₃O₃F + 3 H₂O", "free_energy_at_25_C_kJ_per_mol": {"ωB97M-V": -1.4, "PBE0-D3(BJ)": -3.6, "r²SCAN-D4": -6.9, "LC-ωPBE-D3(BJ)": 3.9, "CCSD(T)": -1.9, "ωB97M-V in C-PCM": 1.8}, "energy_without_thermal_terms_by_ωB97M-V_kJ_per_mol": -65.8, "centre": "Si6", "centre's_charge": 2.0, "centre's_neighbours": [{"atoms": "Si6–O5", "group": "OH(Si), which leaves", "length_ang": 3.405, "bond_order": 0, "charge": -0.91, "hydrogen_bonds_accepted": 1}, {"atoms": "Si6–O7", "group": "OH", "length_ang": 1.631, "bond_order": 0.75, "charge": -0.91, "hydrogen_bonds_accepted": 1}, {"atoms": "Si6–O8", "group": "OH", "length_ang": 1.622, "bond_order": 0.78, "charge": -0.93, "hydrogen_bonds_accepted": 0}, {"atoms": "Si6–O9", "group": "OH", "length_ang": 1.62, "bond_order": 0.79, "charge": -0.94, "hydrogen_bonds_accepted": 0}, {"atoms": "Si6–F10", "group": "F", "length_ang": 1.608, "bond_order": 0.62, "charge": -0.59, "hydrogen_bonds_accepted": 0}], "imaginary_modes_counted_as_real_per_cm": ["38i"]}], "barrier": {"at_25_C_kJ_per_mol": {"ωB97M-V": 58.3, "PBE0-D3(BJ)": 54.5, "r²SCAN-D4": 47.8, "LC-ωPBE-D3(BJ)": 59.5, "CCSD(T)": 71.1, "ωB97M-V in C-PCM": 62.7}, "range_over_the_methods_kJ_per_mol": 23.3, "that_range_as_percent_of_ωB97M-V's_barrier": 40, "by_ωB97M-V_it_runs": "from the separate reactants to saddle 1", "its_parts_by_ωB97M-V_kJ_per_mol": {"energy_in_a_vacuum": -30.9, "the_continuum": 14.3, "zero_point_energy": 16.1, "thermal_enthalpy": -5.8, "minus_T_times_entropy": 64.7}, "the_same_rise_by_the_structures'_B3LYP-D4_kJ_per_mol": 49.3}, "rates": [{"celsius": 25, "barrier_by_ωB97M-V_kJ_per_mol": 58.3, "log10_of_the_rate_per_second_with_1_mol_per_L_of_etchant": {"ωB97M-V": 2.6, "PBE0-D3(BJ)": 3.3, "r²SCAN-D4": 4.4, "LC-ωPBE-D3(BJ)": 2.4, "CCSD(T)": 0.3, "ωB97M-V in C-PCM": 1.8}, "log10_of_the_dilute_rate_constant_from_the_separate_reactants_by_ωB97M-V_L_per_mol_s": 2.6}, {"celsius": 80, "barrier_by_ωB97M-V_kJ_per_mol": 70.4, "log10_of_the_rate_per_second_with_1_mol_per_L_of_etchant": {"ωB97M-V": 2.4, "PBE0-D3(BJ)": 3.0, "r²SCAN-D4": 4.0, "LC-ωPBE-D3(BJ)": 2.3, "CCSD(T)": 0.6, "ωB97M-V in C-PCM": 1.8}}], "another_path": {"mechanism": "associative: the centre takes a new group, and the bond breaks afterwards", "points": ["the reactants' complex", {"point": "saddle 4", "what": "Between the two ends of its descents, Si6–F10 forms and H22 moves from O11 to O8.", "unstable_mode_per_cm": "192i", "that_mode_mostly_changes": ["Si6–F10"], "free_energy_at_25_C_kJ_per_mol": {"ωB97M-V": 63.4, "PBE0-D3(BJ)": 62.2, "r²SCAN-D4": 53.9, "LC-ωPBE-D3(BJ)": 67.5, "CCSD(T)": 77.4, "ωB97M-V in C-PCM": 71.7}, "energy_without_thermal_terms_by_ωB97M-V_kJ_per_mol": -17.1, "centre": "Si6", "centre's_charge": 1.92, "centre's_neighbours": [{"atoms": "Si6–O5", "group": "O(Si), which leaves", "length_ang": 1.634, "bond_order": 0.7, "charge": -1.02, "hydrogen_bonds_accepted": 0}, {"atoms": "Si6–O7", "group": "OH", "length_ang": 1.638, "bond_order": 0.77, "charge": -0.91, "hydrogen_bonds_accepted": 0, "angle_from_the_leaving_atom": 118}, {"atoms": "Si6–O8", "group": "OH", "length_ang": 1.689, "bond_order": 0.63, "charge": -0.87, "hydrogen_bonds_accepted": 1, "angle_from_the_leaving_atom": 98}, {"atoms": "Si6–O9", "group": "OH", "length_ang": 1.66, "bond_order": 0.71, "charge": -0.89, "hydrogen_bonds_accepted": 1, "angle_from_the_leaving_atom": 115}, {"atoms": "Si6–F10", "group": "F", "length_ang": 2.282, "bond_order": 0.19, "charge": -0.71, "hydrogen_bonds_accepted": 1, "angle_from_the_leaving_atom": 85}], "other_changing_bonds": [{"atoms": "O11–H22", "length_ang": 1.023, "bond_order": 0.66}]}, {"point": "intermediate 3", "what": "an adduct", "molecules": "Si₂H₇O₇F + 3 H₂O", "free_energy_at_25_C_kJ_per_mol": {"ωB97M-V": 13.3, "PBE0-D3(BJ)": 16.5, "r²SCAN-D4": 10.5, "LC-ωPBE-D3(BJ)": 19.0, "CCSD(T)": 17.2, "ωB97M-V in C-PCM": 15.8}, "energy_without_thermal_terms_by_ωB97M-V_kJ_per_mol": -63.9, "centre": "Si6", "centre's_charge": 1.94, "centre's_neighbours": [{"atoms": "Si6–O5", "group": "O(Si), which leaves", "length_ang": 1.646, "bond_order": 0.68, "charge": -1.03, "hydrogen_bonds_accepted": 0}, {"atoms": "Si6–O7", "group": "OH", "length_ang": 1.657, "bond_order": 0.74, "charge": -0.91, "hydrogen_bonds_accepted": 0, "angle_from_the_leaving_atom": 121}, {"atoms": "Si6–O8", "group": "OH", "length_ang": 1.676, "bond_order": 0.69, "charge": -0.89, "hydrogen_bonds_accepted": 1, "angle_from_the_leaving_atom": 117}, {"atoms": "Si6–O9", "group": "OH₂", "length_ang": 1.91, "bond_order": 0.38, "charge": -0.71, "hydrogen_bonds_accepted": 0, "angle_from_the_leaving_atom": 86}, {"atoms": "Si6–F10", "group": "F", "length_ang": 1.699, "bond_order": 0.52, "charge": -0.64, "hydrogen_bonds_accepted": 0, "angle_from_the_leaving_atom": 95}]}, {"point": "saddle 5", "what": "Between the two ends of its descents, H22 moves from O8 to O11.", "unstable_mode_per_cm": "480i", "that_mode_mostly_changes": ["O8–H22", "O11–H22"], "free_energy_at_25_C_kJ_per_mol": {"ωB97M-V": 22.3, "PBE0-D3(BJ)": 21.3, "r²SCAN-D4": 12.9, "LC-ωPBE-D3(BJ)": 24.0, "CCSD(T)": 29.3, "ωB97M-V in C-PCM": 23.7}, "energy_without_thermal_terms_by_ωB97M-V_kJ_per_mol": -42.9, "note": "By ωB97M-V, with the thermal terms, it lies under a neighbouring minimum, and so is no barrier from that side.", "centre": "Si6", "centre's_charge": 1.92, "centre's_neighbours": [{"atoms": "Si6–O5", "group": "O(Si), which leaves", "length_ang": 1.667, "bond_order": 0.65, "charge": -1.03, "hydrogen_bonds_accepted": 0}, {"atoms": "Si6–O7", "group": "OH", "length_ang": 1.667, "bond_order": 0.72, "charge": -0.92, "hydrogen_bonds_accepted": 0, "angle_from_the_leaving_atom": 122}, {"atoms": "Si6–O8", "group": "OH", "length_ang": 1.796, "bond_order": 0.48, "charge": -0.8, "hydrogen_bonds_accepted": 1, "angle_from_the_leaving_atom": 88}, {"atoms": "Si6–O9", "group": "OH", "length_ang": 1.683, "bond_order": 0.68, "charge": -0.89, "hydrogen_bonds_accepted": 1, "angle_from_the_leaving_atom": 117}, {"atoms": "Si6–F10", "group": "F", "length_ang": 1.744, "bond_order": 0.48, "charge": -0.64, "hydrogen_bonds_accepted": 0, "angle_from_the_leaving_atom": 91}], "other_changing_bonds": [{"atoms": "O8–H22", "length_ang": 1.243, "bond_order": 0.39}, {"atoms": "O11–H22", "length_ang": 1.174, "bond_order": 0.45}], "other_imaginary_modes_counted_as_real_per_cm": ["9i"]}, "intermediate 1", "saddle 2", "intermediate 2", "saddle 3", "the products' complex"], "barrier_at_25_C_kJ_per_mol": {"ωB97M-V": 63.4, "PBE0-D3(BJ)": 62.2, "r²SCAN-D4": 53.9, "LC-ωPBE-D3(BJ)": 67.5, "CCSD(T)": 77.4, "ωB97M-V in C-PCM": 71.7}}, "net_reaction": {"about": "That bond's reaction with the neutral reagent, between separate molecules in the continuum with no explicit water, each at 1 mol/L but for water, which is pure. Against eight measured equilibria, ωB97M-V's net reactions are 28 kJ/mol (109%) too favourable for the four in which HF replaces a borate's OH, and 6 (47%) off on average for the rest. Against the NBS tables (Wagman et al., J. Phys. Chem. Ref. Data 11, Suppl. 2, 1982), ωB97M-V in SMD hydrates a lone HF 14 kJ/mol (43%) too weakly, and a water 4 kJ/mol (16%) too strongly, which by itself makes the side with HF too high.", "smiles": "F + O[Si](O)(O)O[Si](O)(O)O >> O[Si](O)(O)F + O[Si](O)(O)O", "free_energy_at_25_C_kJ_per_mol": {"ωB97M-V": -34.1, "PBE0-D3(BJ)": -32.7, "r²SCAN-D4": -37.0, "LC-ωPBE-D3(BJ)": -31.2, "CCSD(T)": -33.4, "ωB97M-V in C-PCM": -30.8}, "energy_without_thermal_terms_by_ωB97M-V_kJ_per_mol": -21.6}, "other_saddles_or_held_points": {"about": "These are the structures' own B3LYP-D4 energies, with no thermal terms, above the reactants' complex. None is on the paths above.", "list": [{"between": ["the products' complex", "intermediate 1"], "is_a_saddle": true, "energy_kJ_per_mol": 54.2, "changing_bonds_ang": ["O–Si 1.94", "O–H 1.23", "O–H 1.19"]}, {"between": ["the products' complex", "intermediate 3"], "is_a_saddle": true, "energy_kJ_per_mol": 74.7, "changing_bonds_ang": ["O–Si 1.89", "O–H 1.24", "O–H 1.18"]}]}, "starts_in_the_search": 10461, "series": ["Si–OSi(OH)₃, with OH or F on the centre, in which what changes is the number of F groups on the centre", "Si(OH)–OSi(OH)₃, with OH or OSi(OH)₃ on the centre, in which what changes is the number of OSi(OH)₃ groups on the centre", "Si(OH)₃ bound to another Si through O, in which what changes is the group that leaves", "Si(OH)₃ bound to a glass's dopant through O, in which what changes is the group that leaves", "Si–OSi(OH)₃, with OH or CH₃ on the centre, in which what changes is the number of CH₃ groups on the centre", "M(OH)₃–OM(OH)₃, in which what changes is the element M", "M(OH)₃–OSi(OH)₃, in which what changes is the element M", "Si(OH)₃–OSi(OH)₃ with each etchant"], "structures_ang": {"the separate cluster": ["O -1.557 0.473 2.389", "Si -0.546 -0.387 1.442", "O -1.241 -1.705 0.764", "O 0.661 -0.760 2.476", "O -0.027 0.503 0.187", "Si 0.542 0.548 -1.333", "O -0.601 0.223 -2.450", "O 1.672 -0.627 -1.416", "O 1.112 2.045 -1.658", "H -2.380 0.815 2.008", "H -1.608 -2.391 1.341", "H 1.400 -1.299 2.157", "H -1.300 0.872 -2.620", "H 2.145 -0.771 -2.250", "H 1.728 2.463 -1.038"], "the reactants' complex": ["O 1.098 -1.862 -1.695", "Si 1.348 -1.449 -0.142", "O 0.073 -1.933 0.761", "O 2.683 -2.200 0.416", "O 1.517 0.172 -0.006", "Si 0.858 1.641 0.180", "O 0.161 1.974 -1.274", "O 1.995 2.723 0.615", "O -0.232 1.688 1.391", "F -2.710 0.983 0.792", "O -0.063 -0.609 3.078", "O -2.299 -1.033 -0.402", "O -0.908 -0.225 -2.600", "H 0.401 -1.349 -2.173", "H -0.012 -1.533 1.673", "H 3.546 -1.992 0.026", "H -0.276 2.830 -1.404", "H 2.833 2.752 0.129", "H -1.179 1.491 1.179", "H -2.543 0.079 0.257", "H -0.135 0.286 2.684", "H -0.883 -0.731 3.582", "H -1.944 -0.768 -1.289", "H -1.532 -1.465 0.047", "H -1.208 -0.125 -3.517", "H -0.589 0.658 -2.309"], "saddle 1": ["O -0.969 0.624 2.103", "Si 0.289 -0.447 2.100", "O -0.152 -1.961 2.489", "O 1.359 0.155 3.177", "O 0.848 -0.414 0.580", "Si 0.860 -1.147 -0.885", "O 2.084 -2.199 -1.209", "O 1.388 0.181 -1.770", "O -0.616 -1.383 -1.607", "F 0.131 -2.946 0.201", "O 0.873 2.674 -0.929", "O -1.418 2.205 0.051", "O -2.428 0.642 -1.684", "H -1.419 0.844 2.934", "H -0.114 -2.532 1.655", "H 2.079 -0.415 3.489", "H 1.922 -3.064 -0.799", "H 1.503 0.063 -2.723", "H -1.053 -2.171 -1.242", "H 1.531 2.920 -0.261", "H -1.280 1.634 0.866", "H 1.139 1.771 -1.252", "H -0.473 2.443 -0.312", "H -1.857 1.597 -0.666", "H -1.781 -0.107 -1.734", "H -2.446 1.035 -2.571"], "intermediate 1": ["O -2.520 0.415 -1.035", "Si -1.911 0.395 0.505", "O -2.403 1.696 1.374", "O -2.529 -0.903 1.302", "O -0.324 0.393 0.333", "Si 1.105 1.041 1.046", "O 1.292 -0.360 1.973", "O 1.832 1.050 -0.493", "O 0.257 2.376 1.629", "F 2.572 1.691 1.718", "O -0.951 -0.707 -2.986", "O 0.910 -2.503 0.292", "O 1.295 -1.084 -1.823", "H -3.471 0.278 -1.163", "H -1.626 2.241 1.628", "H -2.467 -1.771 0.875", "H 2.094 -0.368 2.516", "H 2.759 1.332 -0.494", "H 0.790 3.000 2.141", "H -0.862 -0.083 -3.725", "H 0.393 -0.936 -2.303", "H -1.552 -0.266 -2.337", "H 1.054 -1.813 0.989", "H 1.587 -3.180 0.450", "H 1.539 -0.199 -1.369", "H 1.137 -1.735 -1.045"], "saddle 2": ["O -2.634 -0.340 1.827", "Si -1.868 -0.358 0.386", "O -1.598 -1.877 -0.120", "O -2.821 0.373 -0.723", "O -0.436 0.474 0.482", "Si 0.966 0.363 1.675", "O 0.942 2.027 1.737", "O 1.852 -0.391 0.464", "O -0.026 -0.556 2.657", "F 2.275 0.254 2.778", "O -0.003 1.913 -1.411", "O 0.408 0.146 -3.273", "O 0.732 -1.881 -1.473", "H -1.997 -0.471 2.558", "H -0.780 -2.018 -0.665", "H -3.169 1.258 -0.535", "H 1.642 2.404 2.289", "H 2.757 -0.621 0.724", "H 0.387 -0.863 3.477", "H 0.806 2.435 -1.281", "H 0.173 1.280 -2.186", "H -0.205 1.206 -0.428", "H -0.392 -0.005 -3.801", "H 0.516 -0.669 -2.720", "H 1.229 -2.690 -1.665", "H 1.243 -1.393 -0.774"], "intermediate 2": ["O -2.655 -0.283 1.780", "Si -1.859 -0.352 0.361", "O -1.553 -1.877 -0.088", "O -2.763 0.356 -0.795", "O -0.419 0.498 0.479", "Si 1.011 0.355 1.718", "O 0.942 2.011 1.813", "O 1.888 -0.339 0.473", "O -0.024 -0.595 2.611", "F 2.287 0.214 2.829", "O 0.057 2.004 -1.457", "O 0.255 0.086 -3.313", "O 0.757 -1.875 -1.447", "H -2.060 -0.437 2.539", "H -0.733 -2.023 -0.630", "H -3.130 1.241 -0.643", "H 1.621 2.400 2.384", "H 2.799 -0.567 0.711", "H 0.349 -0.955 3.428", "H 0.917 2.445 -1.365", "H 0.158 1.359 -2.214", "H -0.204 1.161 -0.317", "H -0.607 -0.088 -3.721", "H 0.423 -0.689 -2.724", "H 1.261 -2.679 -1.643", "H 1.279 -1.372 -0.769"], "saddle 3": ["O -2.580 1.528 0.996", "Si -0.947 1.492 0.936", "O -0.461 0.689 2.262", "O -0.401 3.032 0.888", "O -0.405 0.724 -0.424", "Si 1.627 0.790 -1.374", "O 1.886 1.864 -0.152", "O 0.773 1.272 -2.684", "O 1.590 -0.805 -0.939", "F 3.107 0.824 -2.093", "O 0.846 -1.566 1.590", "O -1.738 -1.338 -1.231", "O -1.430 -2.955 0.921", "H -3.057 2.079 0.357", "H 0.054 -0.148 2.116", "H 0.525 3.072 0.578", "H 2.772 2.259 -0.115", "H -0.177 1.403 -2.546", "H 2.333 -1.336 -1.267", "H -0.576 -2.573 1.236", "H 1.204 -1.335 0.699", "H -0.937 -0.081 -0.751", "H -2.679 -1.133 -1.342", "H -1.694 -1.986 -0.478", "H -1.232 -3.879 0.706", "H 1.595 -1.892 2.111"], "the products' complex": ["O 1.997 -1.014 -1.152", "Si 1.078 0.105 -1.910", "O 1.758 0.399 -3.369", "O 1.051 1.570 -1.199", "O -0.442 -0.512 -2.011", "Si -0.915 -1.886 1.069", "O 0.691 -1.634 1.208", "O -1.231 -2.521 -0.389", "O -1.769 -0.563 1.449", "F -1.382 -3.028 2.100", "O -0.295 1.676 1.159", "O 1.571 0.411 2.726", "O -2.516 1.120 -1.665", "H 1.640 -1.350 -0.298", "H 1.954 -0.351 -3.949", "H 0.548 1.667 -0.351", "H 1.032 -0.939 1.831", "H -0.988 -1.913 -1.133", "H -1.331 0.322 1.332", "H -2.404 1.505 -0.780", "H -0.643 2.534 1.447", "H 0.397 1.421 1.814", "H -1.212 0.121 -1.950", "H 1.447 0.350 3.687", "H -2.545 1.883 -2.263", "H 2.509 0.627 2.600"], "saddle 4": ["O -2.109 -0.823 2.383", "Si -0.759 -1.002 1.481", "O -1.362 -1.630 0.089", "O 0.358 -1.945 2.194", "O -0.058 0.441 1.168", "Si 1.357 1.089 0.668", "O 2.121 2.144 1.661", "O 0.723 2.153 -0.480", "O 2.250 0.109 -0.331", "F 2.308 -0.356 2.158", "O -0.821 1.047 -2.242", "O -2.975 0.336 -1.080", "O 0.451 -1.211 -1.993", "H -2.016 -0.617 3.325", "H -0.747 -1.658 -0.680", "H 1.230 -1.437 2.276", "H 2.587 1.679 2.375", "H 1.342 2.771 -0.897", "H 2.760 -0.532 0.194", "H -0.353 0.150 -2.320", "H -1.734 0.832 -1.806", "H -0.259 1.565 -1.562", "H -3.682 0.044 -1.677", "H -2.621 -0.480 -0.660", "H 0.752 -1.790 -2.710", "H 1.257 -0.877 -1.533"], "intermediate 3": ["O -0.230 -2.330 0.415", "Si -0.727 -1.160 1.443", "O -0.489 -1.678 2.980", "O -2.334 -0.898 1.399", "O 0.052 0.226 1.101", "Si 1.545 0.884 0.882", "O 1.978 2.285 1.653", "O 2.460 0.299 -0.394", "O 0.693 2.038 -0.379", "F 2.312 -0.120 2.018", "O -0.810 0.869 -2.096", "O -3.252 0.354 -0.848", "O 0.814 -1.354 -1.909", "H 0.127 -2.060 -0.467", "H 0.408 -1.950 3.226", "H -2.706 -0.455 0.598", "H 2.532 2.148 2.435", "H 3.169 -0.300 -0.112", "H 1.269 2.659 -0.853", "H -0.355 0.001 -2.177", "H -1.685 0.675 -1.688", "H 0.077 1.591 -1.071", "H -3.730 1.176 -0.653", "H -3.871 -0.176 -1.376", "H 1.210 -1.912 -2.595", "H 1.544 -0.811 -1.532"], "saddle 5": ["O 0.063 -2.372 1.789", "Si -0.893 -1.051 1.672", "O -1.326 -0.643 3.199", "O -2.202 -1.456 0.765", "O -0.210 0.175 0.873", "Si 1.303 0.864 0.745", "O 1.724 2.231 1.602", "O 0.643 1.920 -0.549", "O 2.371 0.165 -0.353", "F 1.918 -0.158 2.017", "O -0.552 0.906 -2.389", "O -2.839 -0.103 -1.550", "O 1.254 -1.013 -2.588", "H 0.971 -2.196 2.087", "H -1.854 0.158 3.336", "H -2.862 -2.075 1.113", "H 2.183 2.041 2.433", "H 1.259 2.581 -0.898", "H 2.970 -0.479 0.053", "H 0.041 0.127 -2.605", "H -1.431 0.532 -2.066", "H 0.003 1.419 -1.491", "H -3.477 0.589 -1.317", "H -2.662 -0.585 -0.709", "H 1.855 -0.948 -3.346", "H 1.751 -0.631 -1.824"]}, "run_times": ["search by a learned potential (OrbMol-v2) plus a model of solvation (26 atoms): 864 s on 32 vCPUs (AMD EPYC).", "convergence of saddles, with the descents to their ends, by B3LYP-D4 in C-PCM water, in PySCF, 7 runs (26 atoms): 560 to 1,043 s each on 8 vCPUs (AMD EPYC, Intel Xeon).", "relaxation of the lowest candidates by B3LYP-D4 in C-PCM water, in PySCF, 7 runs (15 to 26 atoms): 219 to 471 s each on 8 vCPUs (AMD EPYC, Intel Xeon).", "vibrations by B3LYP-D4 in C-PCM water, in PySCF, 12 runs (15 to 26 atoms): 172 to 1,346 s each on 16 vCPUs (AMD EPYC, Intel Xeon).", "def2-TZVPD single points in PySCF, in four functionals in SMD water, and in ωB97M-V also in C-PCM and a vacuum, 13 runs (26 atoms): 502 to 698 s each on 8 vCPUs (AMD EPYC, Intel Xeon).", "search by a learned potential (OrbMol-v2) plus a model of solvation, 3 runs (11 to 15 atoms): 125 to 238 s each on 16 vCPUs (AMD EPYC).", "relaxation of the lowest candidates by B3LYP-D4 in C-PCM water, in PySCF, 8 runs (2 to 11 atoms): 12 to 117 s each on 4 vCPUs (AMD EPYC, Intel Xeon).", "vibrations by B3LYP-D4 in C-PCM water, in PySCF, 5 runs (2 to 11 atoms): 7 to 113 s each on 4 vCPUs (AMD EPYC, Intel Xeon).", "def2-TZVPD single points in PySCF, in four functionals in SMD water, and in ωB97M-V also in C-PCM and a vacuum, 6 runs (2 to 15 atoms): 11 to 320 s each on 4 vCPUs (AMD EPYC, Intel Xeon).", "search by a learned potential (OrbMol-v2) plus a model of solvation, 3 runs (2 to 9 atoms): 11 to 208 s each on 4 vCPUs (AMD EPYC)."]}